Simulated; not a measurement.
{"formula": "BaPtSi3", "space_group": "I4mm", "property": "optical response and colour of a metal", "method": {"name": "r²SCAN", "program": "dft", "known_error": "In our tests on 21 metals, its reflectance near 633 nm missed the measured one by 4 percentage points in the median, but by 19 to 28 in copper, TiN and AuAl₂, and in an earlier test by 38 in VN."}, "notes": ["The spectrum is that of independent particles, without local fields or spin–orbit coupling. The free electrons' damping isn't calculated, but taken as 0.1 eV. The transitions between bands are smeared by 0.1 eV, and their lifetimes, which would smooth peaks and dips, are left out.", "A reflectance is a flat surface's at normal incidence, and the colour is that of its mirror reflection in daylight. They and ε are means over polarisations. The film is free-standing and has that mean ε, and the sunlight is AM1.5G. The sphere is far smaller than the wavelength, and a value for a range is a mean over photon energy. The dip is the lowest clear local minimum from 390 to 750 nm, and its place is only rough.", "The lowest plasmon is taken as the first energy at which ε₁ rises through zero with an ε₂ under 2, or under 5 if that zero is sharp. The strongest peak of energy loss can lie far higher. Over 8 eV ε₁ often grazes zero, so the plasmon can be many eV wide, and another zero could have counted. Its energy hasn't been tested against measurement."], "values": {"unscreened_plasma_energy_of_free_electrons_eV": 4.66, "least_unscreened_plasma_energy_over_polarisations_eV": 3.76, "polarisation_of_plasmon_and_onset": "across c", "lowest_plasmon_eV": 14.45, "interband_onset_eV": null, "reflectance_percent": {"450 nm": 46, "550 nm": 42, "633 nm": 51, "650 nm": 53}, "permittivity_at_633_nm": {"ε1": -0.71, "ε2": 11}, "dip_in_reflectance": {"wavelength_nm": 530, "reflectance_percent": 42}, "interband_ε2": {"0.5 eV": 57, "0.75 eV": 38, "1 eV": 33, "1.25 eV": 28, "1.5 eV": 19, "2 eV": 11, "3 eV": 15, "5 eV": 8.3}, "plasmonic_quality_−ε1/ε2_at_633_nm": 0.06, "colour_CIELAB": {"L*": 72, "a*": 6, "b*": -2, "C*": 7}, "sunlight_absorbed_by_an_opaque_piece_percent": 43, "daylight_through_a_10_nm_film_percent": 36, "width_of_hyperbolic_range_eV": 0.0, "absorption_of_a_small_sphere_in_water_um2_per_um3": {"400 to 700 nm": 15, "700 to 1350 nm": 5.4}, "mean_interband_ε2_from_800_to_2500_nm": 34}, "structure": {"cell": {"a": 4.424, "c": 10.08}, "sites": [["Ba", "2a", 0, 0, 0], ["Pt", "2a", 0, 0, 0.3513], ["Si", "2a", 0, 0, 0.6074], ["Si", "4b", 0, 0.5, 0.2444]], "relaxed_in": "r²SCAN", "starting_structure": "a calculated one from the Materials Project"}, "ground_state": {"method": "r²SCAN", "program": "dft", "energy_above_hull_meV_per_atom": 14, "magnetic_order": "none"}, "notes_on_the_results": {"notes": ["The free electrons' plasma energy is 4.66 eV (5.0 across c and 3.8 along c). The plasmon is given for light polarised across c, where the crystal conducts best. That polarisation's ε₁ first rises through zero at 2.22 eV, but with an ε₂ of 11 that is too damped to count as a plasmon. The lowest zero that is sharp, or has little loss, is the plasmon at 14.45 eV.", "Up to 8 eV, the mean ε₂ of the transitions between bands has local peaks of 58 at 0.5 eV and 17 at 3.2 eV. For light polarised across c, the ε₂ of the transitions between bands is already over 1 at 0.3 eV, the lowest energy that is looked at, so no onset is given. A clear window, in which it stays under 1 just above the plasmon, is looked for only where the plasmon lies under 5 eV.", "At 633 nm, by axis, ε is −5.6 + 11i across c and 9.1 + 12i along c. Depending on the polarisation, it reflects 57% across c and 39% along c, a contrast of 18 points.", "Between 0.5 and 5 eV, a small sphere of it in water absorbs with its most prominent peak at 2.11 eV, where its cross-section for each volume is 17 μm² per μm³ and ε is −1.9 + 11i for the polarisation that absorbs most. By 5 eV that cross-section has risen further, to 64. The sphere's plasmon needs ε₁ near −3.5 and a small ε₂.", "From 1.00 eV to 2.22 eV, ε₁ is negative for one polarisation and positive for another, and that is the widest of several such stretches. But to count as hyperbolic it has to be larger in size than ε₂ in both, and no such range is 0.05 eV wide. Within that stretch it comes nearest at 1.84 eV, where ε is −9.1 + 13i across c and 7.8 + 11i along c."]}, "run_times": {"this_property": ["r²SCAN single point with independent-particle optics (5 atoms, 600 k-points, 40 empty bands): 2.1 min on 4 vCPUs (AMD EPYC)."]}}